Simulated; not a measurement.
{"formula": "Sr2FeO3", "space_group": "Immm", "property": "band gap", "method": {"name": "HSE06, without phonons or spin–orbit coupling", "program": "dft", "known_error": "In our tests on 44 magnetic insulators of 3d metals, HSE06 missed the measured gap, mostly an edge of absorption, by 0.7 eV on average, and was usually too wide."}, "notes": ["Whether the gap is direct is judged in the zone of the magnetic cell, which is twice as large as the crystal's primitive cell and folds its bands.", "Excitations within a partly filled d shell can absorb light far below this gap.", "The remaining notes are on the crystal's structure and ground state.", "r²SCAN+U can choose the wrong magnetic order, or give one to a crystal that really has none."], "caution": "The crystal's structure or ground state is in some doubt; see the notes after the results.", "structure": {"cell": {"a": 3.533, "b": 3.942, "c": 12.936}, "sites": [["Sr", "4i", 0, 0, 0.3504], ["Fe", "2a", 0, 0, 0], ["O", "2d", 0.5, 0, 0.5], ["O", "4i", 0, 0, 0.1571]], "relaxed_in": "r²SCAN+U (U = 2.5 eV on Fe)", "starting_structure": "a calculated one from the Materials Project"}, "values": {"band_gap_eV": 2.5, "gap_type": "indirect", "least_direct_gap_eV": 2.78, "sizes_of_the_largest_moments_within_atomic_spheres_μB": {"Fe": 3.4}}, "measured": ["Measured on Sr2FeO3 (phase not stated): ordered moment 3.1 μB (for Fe)."], "ground_state": {"method": "r²SCAN+U", "program": "dft", "energy_above_hull_meV_per_atom": 6, "band_gap_eV": 1.69, "magnetic_order": "antiferromagnetic"}, "notes_on_the_results": {"notes": ["The remaining notes are on the crystal's structure and ground state.", "The lowest calculated mixture of competing phases rests on the fitted energy of Fe, with which that metal's compounds are usually off by 0.1 eV for each of its atoms, and seldom by over 0.3. Alloys and other metal-rich compounds of Fe are left out in r²SCAN+U, and one of them might lower the mixture."]}, "run_times": {"this_property": ["HSE06 single point with band energies (12 atoms, 36 k-points, bands at 3 k-points, spin-polarised): 1.7 min on 16 vCPUs (AMD EPYC)."]}}